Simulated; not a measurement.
{"formula": "CaIn7", "space_group": "Fm-3m", "property": "Bader charges", "method": {"name": "r²SCAN, with Bader's analysis of the density", "program": "our DFT code", "known_error": "In our tests on over 100 crystals, our DFT code's and VASP's mean charges of an element differed by 0.01 e in the median, and by about 0.3 e at most, in perchlorates, where our DFT code's match a calculation with all the electrons."}, "notes": ["Sites are numbered by element in the order of the structure's list, and are given only where an element's atoms differ by 0.05 e or more.", "A Bader charge is not an oxidation state: in a salt it's usually smaller, and in an alloy it also counts how the atoms share the space.", "Our own script averages the atoms' charges, and gives any maximum of the density on a bond between two like atoms of a non-metal or metalloid to those atoms.", "Electrons between the atoms, as in an electride, count as an atom's unless the density has a maximum there."], "structure": {"cell": {"a": 9.424}, "sites": [["Ca", "4a", 0, 0, 0], ["In", "4b", 0.5, 0.5, 0.5], ["In", "24d", 0, 0.25, 0.25]], "relaxed_in": "r²SCAN", "starting_structure": "a calculated one from the Alexandria database"}, "values": {"mean_charges_e": {"Ca": 1.3, "In": -0.19}, "charges_of_unlike_sites_e": {"In1": 0.01, "In2": -0.22}, "mean_basin_volumes_Å3": {"Ca": 14.7, "In": 27.8}}, "ground_state": {"method": "r²SCAN", "program": "our DFT code", "energy_above_hull_meV_per_atom": 43, "magnetic_order": "none"}, "run_times": {"this_property": ["Our DFT code, r²SCAN single point with Bader charges (8 atoms, 432 k-points): 9 s on 4 vCPUs (AMD EPYC)."]}}